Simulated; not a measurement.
{"formula": "Be2SnGeP4", "space_group": "I-4", "property": "surface energy and band edges", "of": {"face": "(0 0 1)", "terminations": ["2 P, with BeGe at 1.28 Å beneath it as cut", "BeSn, with 2 P at 1.39 Å beneath it as cut"]}, "method": {"name": "r²SCAN on a slab", "program": "dft"}, "notes": ["The cut breaks 7.1 Be–P (2.18 Å) and 7.1 Sn–P (2.49 Å) bonds per nm², for the two new faces together.", "The slab's two sides differ, so its energy and stress are their means, and any pair of numbers is in the order of the terminations.", "The slab is bare and stoichiometric. A learned potential (PET-OMat) chose its cut.", "The values leave out spin–orbit coupling.", "The remaining notes are on the crystal's structure and ground state.", "The gap in r²SCAN is typically 20 to 30% too narrow, by our tests."], "caution": "Some of these results are doubtful; see the notes after them.", "structure": {"cell": {"a": 5.298, "c": 10.646}, "sites": [["Be", "2a", 0, 0, 0], ["Be", "2c", 0, 0.5, 0.25], ["Sn", "2b", 0, 0, 0.5], ["Ge", "2d", 0, 0.5, 0.75], ["P", "8g", 0.2121, 0.235, 0.1302]], "relaxed_in": "r²SCAN", "starting_structure": "a calculated one from the Open Quantum Materials Database", "slab": {"atoms": 32, "thickness_A": 21.3, "surface_cell": {"a": 5.3, "b": 5.3, "gamma": 90.0}}}, "values": {"mean_surface_energy_J_per_m2": null, "ionisation_energy_eV": null, "electron_affinity_eV": null}, "ground_state": {"method": "r²SCAN", "program": "dft", "energy_above_hull_meV_per_atom": 15, "magnetic_order": "none"}, "notes_on_the_results": {"notes": ["As cut, the slab has an electric field inside, from a polar cut or from charge that passes between its sides, and it wasn't relaxed. Another termination of this face needn't have one. Such a field tilts a slab's levels, and makes its energy depend on its thickness. So its figures are unreliable, and none is given as a value."], "on_the_method": {"known_error": "None applies, since it gives no value."}}, "run_times": {"this_property": ["The learned potential PET-OMat, first guess at the structure, which DFT may not use (8 atoms): 9 s on 4 vCPUs (Intel Xeon).", "The learned potential PET-OMat, screening and relaxations of candidate slabs, 3 runs (at most 128 atoms): from 60 s (1 face) to 4.5 min (14 faces) on 16 vCPUs, summing to 6.8 min.", "r²SCAN single point, 35 runs: from 11 s (16 atoms, 72 k-points) to 4.8 min (80 atoms, 54 k-points, cell with vacuum) on 16 vCPUs, summing to 39 min.", "r²SCAN single point, 8 runs: from 10 s (8 atoms, 112 k-points) to 2.0 min (48 atoms, 18 k-points, cell with vacuum) on 4 vCPUs, summing to 4.9 min.", "r²SCAN relaxation in a fixed cell (24 atoms, 9 k-points, cell with vacuum, 5 steps): 38 s on 4 vCPUs (Intel Xeon 6975P-C).", "r²SCAN relaxation in a fixed cell, 12 runs (cell with vacuum): from 21 s (24 atoms, 12 k-points, 6 steps) to 3.0 min (80 atoms, 24 k-points, 6 steps) on 16 vCPUs (AMD EPYC), summing to 15 min.", "r²SCAN relaxation in a fixed cell (48 atoms, 8 k-points, cell with vacuum, 10 steps): 6 s on one H100 GPU.", "r²SCAN single point with band energies, 4 runs (cell with vacuum): from 82 s (40 atoms, 25 k-points, bands at 20 k-points) to 3.6 min (64 atoms, 18 k-points, bands at 22 k-points) on 16 vCPUs (AMD EPYC), summing to 9.0 min.", "r²SCAN single point with band energies, 2 runs (8 atoms, bands at 1 k-point): 8 s (5×5×5 k-mesh) and 8 s (4×4×4 k-mesh) on 4 vCPUs (AMD EPYC).", "HSE06 single point with band energies, 2 runs (8 atoms, 5×5×5 k-mesh): 11 s (bands at 1 k-point) and 20 s (bands at 3 k-points) on 16 vCPUs (AMD EPYC).", "HSE06 single point, 6 runs (cell with vacuum): from 3.3 min (24 atoms, 9 k-points) to 34 min (48 atoms, 12 k-points) on 16 vCPUs (AMD EPYC), summing to 82 min.", "Together these used 41 vCPU-hours and 6 s of an H100.", "These runs were for 7 cuts of its faces together."]}}